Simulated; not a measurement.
{"formula": "Hf3NiIr2ZnGa2", "space_group": "Amm2", "property": "plasma frequency and Fermi velocity", "method": {"name": "r²SCAN", "program": "The DFT code and BoltzTraP2 26.3.1", "known_error": "In our tests on 28 metals, its plasma frequencies missed the measured ones by 13% in the median and were mostly too high, most of all in the magnets Fe and FeSn, at 1.7 and 2.6 times the measured."}, "notes": ["BoltzTraP2 interpolated the bands from 240 irreducible k-points. The sums over the Fermi surface are at 300 K, without spin–orbit coupling. The plasma frequency is Drude's, unscreened. All electrons are taken to have one mean free path λ, which isn't calculated. Correlations that make electrons heavier are left out."], "values": {"plasma_frequency_eV": 2.7, "rms_fermi_velocity_1e5_m_per_s": 2.6, "resistivity_times_mean_free_path_1e-16_ohm_m2": 19.8, "lowest_plasma_frequency_eV": 1.93, "highest_plasma_frequency_eV": 3.59, "resistivity_times_mean_free_path_along_best_axis_1e-16_ohm_m2": 11.5, "resistivity_times_mean_free_path_along_worst_axis_1e-16_ohm_m2": 40.1}, "structure": {"cell": {"a": 3.225, "b": 12.5, "c": 7.233}, "sites": [["Hf", "2a", 0, 0, 0], ["Hf", "4d", 0, 0.1936, 0.4062], ["Ni", "2a", 0, 0, 0.6083], ["Ir", "4e", 0.5, 0.1685, 0.1021], ["Zn", "2b", 0.5, 0, 0.3418], ["Ga", "4e", 0.5, 0.1291, 0.7331]], "relaxed_in": "r²SCAN", "starting_structure": "a calculated one from the Open Quantum Materials Database"}, "ground_state": {"method": "r²SCAN", "program": "dft", "energy_above_hull_meV_per_atom": 31, "magnetic_order": "none"}, "notes_on_the_results": {"notes": ["The plasma frequency is 3.59 eV along a, 2.30 along c and 1.93 along b, with a root mean square of 2.70. On their own k-mesh, these sums have 0.67 states per eV and atom at the Fermi level.", "The resistivity times λ is 11.5 × 10⁻¹⁶ Ω m² along a, 25.5 along c and 40.1 along b, with a harmonic mean of 19.8."]}, "run_times": {"this_property": ["r²SCAN single point with band energies (9 atoms, 288 k-points, bands at 96 k-points): 36 s on 4 vCPUs (AMD EPYC).", "r²SCAN single point with band energies, 2 runs (9 atoms, 288 k-points): 20 s (bands at 240 k-points) and 30 s (bands at 320 k-points) on 16 vCPUs (AMD EPYC).", "BoltzTraP2, band interpolation and Boltzmann transport, 2 runs (9 atoms): 3 s (5 bands, 96 irreducible k-points) and 4 s (6 bands, 240 irreducible k-points) on 4 vCPUs (AMD EPYC).", "Together these used 16 vCPU-minutes."]}}